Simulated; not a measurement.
{"formula": "NbV2Si", "space_group": "Cmcm", "property": "electric field gradients and quadrupole couplings", "method": {"name": "r²SCAN", "program": "dft", "known_error": "In our tests on 74 crystals, 83 quadrupole couplings of various elements lay typically 10% from the measured ones, and within 25% four times in five, though small ones can be far off."}, "notes": ["The gradients are for atoms at rest. Vzz is the tensor's principal value of largest size. A coupling is the size of eQVzz/h, for the isotope's tabulated quadrupole moment Q (Stone, IAEA, INDC(NDS)-0833, 2021)."], "caution": "Some of these results are doubtful; see the notes after them.", "values": {"sites": {"Nb": {"Vzz_1e21_V_per_m2": 6.12, "asymmetry": 0.63, "Vzz_axis": "along c", "isotope": "93Nb", "quadrupole_coupling_size_MHz": 47.4, "highest_NQR_line_MHz": 7.63}, "V": {"Vzz_1e21_V_per_m2": -2.49, "asymmetry": 0.51, "isotope": "51V", "quadrupole_coupling_size_MHz": 3.13, "highest_NQR_line_MHz": 0.652}, "Si": {"Vzz_1e21_V_per_m2": -1.26, "asymmetry": 0.81}}}, "structure": {"cell": {"a": 3.306, "b": 9.382, "c": 7.526}, "sites": [["Nb", "4c", 0, 0.0394, 0.25], ["V", "8f", 0, 0.3543, 0.0504], ["Si", "4c", 0, 0.7548, 0.25]], "relaxed_in": "r²SCAN", "starting_structure": "a calculated one from the Alexandria database"}, "ground_state": {"method": "r²SCAN", "program": "dft", "energy_above_hull_meV_per_atom": 97, "magnetic_order": "none"}, "notes_on_the_results": {"notes": ["By Löwdin's projections, Nb's d orbitals hold 4.44 electrons, and dxy + dx²−y² − (dxz + dyz)/2 − dz² is +0.06, with z along the axis of Vzz. These counts move charge from anions to cations, so they compare only between sites with like neighbours, and to about 0.03 electron. A positive imbalance makes Vzz more positive, but uneven p orbitals, which aren't counted, often outweigh it.", "At V and Si, a coarser mesh of k-points may change the gradient by up to a quarter, or by 0.04 × 10²¹ V/m² where it is small.", "Where the asymmetry is near 1, Vzz's sign and axis say little."]}, "run_times": {"this_property": ["r²SCAN single point with electric field gradients, 2 runs (8 atoms): 8 s (1,680 k-points) and 12 s (3,456 k-points) on 16 vCPUs (AMD EPYC).", "r²SCAN single point (8 atoms, 800 k-points): 33 s on 4 vCPUs (Intel Xeon).", "Together these used 7.5 vCPU-minutes."]}}